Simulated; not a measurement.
{"formula": "BaHgNiF6", "space_group": "P-31c", "property": "orbital make-up of the electronic states", "method": {"name": "r²SCAN+U (U = 2.4 eV on Ni), with Löwdin's projections of the states", "program": "our DFT code", "known_error": "In our tests on eleven compounds of Cr to Ni, VASP's U, which acts on other orbitals than our DFT code's, gave the d states 1 to 9 points more of the valence edge, in one made the lowest empty state another band's, and moved the d states' centre up by up to 0.4 eV and the anion's p down by up to 0.6 in the five where those were compared, while another choice of orbitals often changes a share by 10 to 60% of itself."}, "notes": ["Our DFT code projects the states on free atoms' orbitals, made orthogonal by Löwdin's method, and our own script averages over energy, so counts and shares are approximate.", "A shell's centre is the mean energy of the middle 80% of its filled states, over all its element's atoms, and its marks are the means around their 10% and 90% points. Its count includes its share of the bonds, so a formally empty shell has one too.", "What a shell has below the lowest energy that is counted, as in the 2s bands of N, O and F, is left out, so its count can be short.", "Energies are from the valence-band top, and states are counted down to −12 eV, or −17 for Ba 5p and Hg 5d. A shell may have gaps between its marks, so its centre is a mean and needn't be a level. Weight in a distant band can pull a mark far out, and the centre too.", "The U lowers the filled states of the shell that it acts on and raises the empty ones, so these figures depend on its size.", "The shares of the highest filled and the lowest empty state are means over any states that are degenerate with them. Those within 0.3 eV can differ, since a flatter band nearby can outweigh that state.", "The empty d shell of Ba is projected on for the shares, and not for the counts.", "The d shell of Ba is wide enough to take in part of the neighbours' states, so its weight in the filled states can be too high.", "These states are calculated without spin–orbit coupling, which would split Ba 5p and Hg 5d.", "The remaining notes are on the crystal's structure and ground state.", "In our tests on five chlorides and bromides, the gap in r²SCAN with a U was up to 1.5 eV too narrow. We have tested no fluoride, whose gap may be several eV too narrow.", "r²SCAN+U can choose the wrong magnetic order, or give one to a crystal that really has none."], "caution": "Some of these results are doubtful; see the notes after them.", "values": {"filled_shells": {"Ba 5p": {"electrons_per_atom": 6.0, "centre_eV": -9.72, "lower_mark_eV": -9.7, "upper_mark_eV": -8.5}, "Hg 5d": {"electrons_per_atom": 9.9, "centre_eV": -3.94, "lower_mark_eV": -5.1, "upper_mark_eV": -1.1}, "Ni 3d": {"electrons_per_atom": 8.1, "centre_eV": -1.34, "lower_mark_eV": -4.3, "upper_mark_eV": 0.0}, "F 2p": {"electrons_per_atom": 5.8, "centre_eV": -2.57, "lower_mark_eV": -4.6, "upper_mark_eV": -0.8}}, "shares_within_0.3_eV_of_the_valence_band_top_percent": {"Ni 3d": 61, "F 2p": 34, "Hg 5d": 4, "Ba 5d": 1, "the rest": 1}, "shares_within_0.3_eV_of_the_conduction_band_bottom_percent": {"F 2p": 17, "the rest": 82}, "shares_of_the_highest_filled_state_percent": {"Ni 3d": 71, "F 2p": 25, "Hg 5d": 3}, "shares_of_the_lowest_empty_state_percent": {"F 2p": 15, "the rest": 85}, "other_spins_edge_below_the_valence_band_top_eV": 0.07, "other_spins_edge_above_the_conduction_band_bottom_eV": 0.04, "top_and_bottom_have_opposite_spins": true}, "structure": {"cell": {"a": 5.719, "c": 10.859}, "sites": [["Ba", "2b", 0, 0, 0], ["Hg", "2c", "1/3", "2/3", 0.25], ["Ni", "2d", "2/3", "1/3", 0.25], ["F", "12i", 0.0386, 0.3832, 0.6446]], "relaxed_in": "r²SCAN+U (U = 2.4 eV on Ni)", "starting_structure": "a calculated one from the Alexandria database"}, "ground_state": {"method": "r²SCAN+U", "program": "our DFT code", "energy_above_hull_meV_per_atom": 55, "magnetic_order": "ferromagnetic", "kind_of_order_is_decided_in_this_method": false}, "notes_on_the_results": {"notes": ["The highest energy at which Ba 5p holds most of the states is −9.65 eV, and the next band begins 4.50 eV above that.", "The rest of the states lies in shells that aren't named, such as most elements' outer s, or in no orbital, as between the atoms. At the conduction-band bottom it is so large that the named shells are a poor description. Most metals' empty p shells aren't projected on, so their neighbours' counts and shares take in part of that weight.", "The remaining notes are on the crystal's structure and ground state.", "The magnetic order is undecided, since the lowest states are too close to rank with confidence."]}, "run_times": {"this_property": ["Our DFT code, r²SCAN+U single point with density of states, 2 runs (18 atoms, 75 k-points, 605-point k-mesh for the density of states, spin-polarised): 20 to 62 s each on 16 vCPUs.", "Of these, the runs added for the analysis of the shells (methods run: r²SCAN+U) used 5.3 vCPU-minutes.", "Of these, the runs added for the analysis of the band edges (methods run: r²SCAN+U) used 17 vCPU-minutes.", "A calculation may also rest on runs that weren't added for it."]}}